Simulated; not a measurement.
{"formula": "TbHoCF2", "space_group": "P3m1", "property": "relaxed structure and formation energy", "method": {"name": "r²SCAN", "program": "our DFT code", "known_error": "On compounds of trivalent lanthanides with 4f in the core in our tests, it missed measured volumes by 1.5% and five formation enthalpies by 0.1 eV per atom on average. Its competing phases and elements may have used any of our builds. Put on one zero, their energies agreed within 0.13 meV per atom in nine of ten, but about one magnetic run in fifty ended in another state."}, "notes": ["A learned potential took the relaxation's first steps, and DFT finished it. No distortion of lower symmetry was looked for, except any that an order of spins or orbitals brings, so the crystal may be unstable against one.", "The hull is built from a list of measured and predicted phases of these elements, in the same method. Most of those were relaxed by a learned potential and then loosely by DFT, which in a few left the potential's cell as it was.", "A label such as F1 counts that element's sites, in the structure's order.", "Our list of phases has no other structure of this formula, so none was compared.", "Tb and Ho are calculated as trivalent, with their 4f electrons held in the core, so those moments and levels are left out. Their PAW files are pslibrary's, regenerated with an added f projector that was set by agreement with VASP.", "The gap in r²SCAN is typically 20 to 30% too narrow, by our tests."], "structure": {"cell": {"a": 3.659, "c": 6.289}, "sites": [["Tb", "1a", 0, 0, 0], ["Ho", "1b", "1/3", "2/3", 0.43], ["C", "1c", "2/3", "1/3", 0.2157], ["F", "1a", 0, 0, 0.5969], ["F", "1b", "1/3", "2/3", 0.8209]], "relaxed_in": "r²SCAN", "before_relaxation": {"source": "a calculated one from the Open Quantum Materials Database", "space_group": "P3m1", "cell": {"a": 3.627, "c": 6.33}, "sites": [["Tb", "1a", 0, 0, 0], ["Ho", "1b", "1/3", "2/3", 0.4256], ["C", "1c", "2/3", "1/3", 0.2146], ["F", "1a", 0, 0, 0.5945], ["F", "1b", "1/3", "2/3", 0.8225]]}}, "values": {"formation_energy_eV_per_atom": -2.732, "energy_above_hull_meV_per_atom": 1, "band_gap_eV": 1.38, "gap_is_direct": false, "least_direct_gap_eV": 1.52, "density_g_per_cm3": 8.52, "volume_Å3_per_atom": 14.58, "magnetic_order_without_4f_moments": "none", "dimensions_of_bonding": 3, "is_polar": true, "nearest_neighbours_Å": {"Ho–F": 2.36, "Tb–F": 2.39, "Ho–C": 2.51}, "neighbours": {"Tb": "4 F (3 at 2.39 and 1 at 2.54 Å) and 3 C at 2.51 Å", "Ho": "4 F (3 at 2.36 and 1 at 2.46 Å) and 3 C at 2.51 Å", "C": "3 Ho at 2.51 Å and 3 Tb at 2.51 Å", "F1": "3 Ho at 2.36 Å and 1 Tb at 2.54 Å", "F2": "3 Tb at 2.39 Å and 1 Ho at 2.46 Å"}, "shortest_distances_of_other_pairs_Å": {"Tb–Ho": 3.43, "Tb–Tb": 3.66, "Ho–Ho": 3.66}, "lowest_mixture_of_other_formulas": [{"formula": "Ho2CF2", "space_group": "P-3m1", "share_of_atoms": 0.5, "formation_energy_eV_per_atom": -2.753, "structure_is_from": "the Materials Project"}, {"formula": "Tb2CF2", "space_group": "P-3m1", "share_of_atoms": 0.5, "formation_energy_eV_per_atom": -2.713, "structure_is_by_analogy": true}], "energy_above_that_mixture_meV_per_atom": 1}, "notes_on_the_results": {"notes": ["Through its 3 C and 4 F, Tb shares edges with 6 Tb and 6 Ho, and corners with 3 Ho. Through its 3 C and 4 F, Ho shares edges with 6 Tb and 6 Ho, and corners with 3 Tb.", "The formation energy is relative to hcp Tb (taken without spin, though weak 5d moments would lower that metal by about 20 meV per atom in r²SCAN with 4f frozen), hcp Ho (taken without spin, though weak 5d moments would lower that metal by about 20 meV per atom in r²SCAN with 4f frozen), graphite and F₂ molecules.", "Holding 4f in the core leaves false steps in formation energy from one lanthanide to the next. The energy above the hull mostly cancels these steps. A frozen 4f shell overstates the lanthanides' contraction. In our r²SCAN tests against measured cells, insulators' volumes were typically 2% too large with Pr or Nd and 1 to 2% too small with Dy to Tm, against 0.5% too large with Y, La or Lu. Tb's filled 4f level can really lie above the anions' bands, and narrow the gap greatly. Tb₂O₃'s measured optical gap is 3.8 eV (quoted by Gillen et al., arXiv:1208.0503), while in our test HSE06 gave 5.1 with Tb's 4f shell frozen.", "No moments survive from a start with parallel spins.", "The band gap is indirect, from A to M. The least direct gap lies at M."]}, "run_times": {"relaxation_and_ground_state": ["The learned potential PET-OMat, first guess at the structure, which DFT may not use (5 atoms): 12 s on 4 vCPUs (AMD EPYC).", "Our DFT code, r²SCAN single point, 2 runs (5 atoms): 7 s (196 k-points, spin-polarised) and 10 s (600 k-points) on 4 vCPUs (Intel Xeon).", "Our DFT code, r²SCAN relaxation (5 atoms, 196 k-points, 7 steps): 21 s on 4 vCPUs (Intel Xeon).", "Our DFT code, r²SCAN single point with band energies, 3 runs (5 atoms, 196 k-points): from 8 s (bands at 39 k-points) to 11 s (bands at 125 k-points) on 4 vCPUs (Intel Xeon), summing to 28 s.", "Together these used 5.2 vCPU-minutes."]}}